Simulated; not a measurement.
{"formula": "Ba2GeSbSe5", "space_group": "Cmc2_1", "property": "plasma frequency and Fermi velocity", "method": {"name": "r²SCAN+rVV10", "program": "The DFT code and BoltzTraP2 26.3.1", "known_error": "In our tests on 28 metals, its plasma frequencies missed the measured ones by 13% in the median and were mostly too high, most of all in the magnets Fe and FeSn, at 1.7 and 2.6 times the measured."}, "notes": ["BoltzTraP2 interpolated the bands from 505 irreducible k-points. The sums over the Fermi surface are at 300 K, without spin–orbit coupling. The plasma frequency is Drude's, unscreened. All electrons are taken to have one mean free path λ, which isn't calculated. Correlations that make electrons heavier are left out."], "caution": "Some of these results are doubtful; see the notes after them.", "structure": {"cell": {"a": 4.519, "b": 18.369, "c": 12.789}, "sites": [["Ba", "4a", 0, 0.1155, 0], ["Ba", "4a", 0, 0.126, 0.3663], ["Ge", "4a", 0, 0.4493, 0.2573], ["Sb", "4a", 0, 0.2066, 0.6594], ["Se", "4a", 0, 0.0282, 0.6827], ["Se", "4a", 0, 0.292, 0.0196], ["Se", "4a", 0, 0.3194, 0.3152], ["Se", "4a", 0, 0.3474, 0.6823], ["Se", "4a", 0, 0.4956, 0.9276]], "relaxed_in": "r²SCAN+rVV10", "starting_structure": "a calculated one from the Alexandria database"}, "values": {"plasma_frequency_eV": 2.17, "rms_fermi_velocity_1e5_m_per_s": 8.79, "resistivity_times_mean_free_path_1e-16_ohm_m2": 107, "lowest_plasma_frequency_eV": 0.13, "highest_plasma_frequency_eV": 3.75, "resistivity_times_mean_free_path_along_best_axis_1e-16_ohm_m2": 36.2, "resistivity_times_mean_free_path_along_worst_axis_1e-16_ohm_m2": null}, "ground_state": {"method": "r²SCAN+rVV10", "program": "dft", "energy_above_hull_meV_per_atom": 36, "magnetic_order": "none"}, "notes_on_the_results": {"notes": ["The plasma frequency is 3.75 eV along a, 0.24 along c and 0.13 along b, with a root mean square of 2.17. On their own k-mesh, these sums have 0.069 states per eV and atom at the Fermi level.", "The resistivity times λ is 36.2 × 10⁻¹⁶ Ω m² along a, 3000 along c and 8700 along b, with a harmonic mean of 107. A product of over 999 isn't given as a value, since it is only rough, and the k-mesh's noise can make it far too low.", "A plasma frequency under 0.2 eV may be mostly the k-mesh's noise.", "Its free electrons move almost only along one direction. Such a metal often opens a gap by a Peierls distortion, which needs a larger cell or less symmetry than the relaxation allows."]}, "run_times": {"this_property": ["r²SCAN+rVV10 single point with band energies, 7 runs (18 atoms, 120 k-points): from 16 s (bands at 34 k-points) to 5.8 min (bands at 320 k-points) on 16 vCPUs, summing to 14 min.", "BoltzTraP2, band interpolation and Boltzmann transport, 4 runs (18 atoms, 4 bands): from 2 s (34 irreducible k-points) to 3 s (505 irreducible k-points) on 4 vCPUs (AMD EPYC), summing to 10 s.", "Together these used 3.6 vCPU-hours."]}}